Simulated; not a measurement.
{"formula": "Ba3Sb2O", "space_group": "Pbam", "property": "large polarons", "method": {"name": "r²SCAN+rVV10, by Fröhlich's model and Feynman's solution of it, from the band masses, the Born charges and the vibrations at Γ, with the response to a field in r²SCAN", "program": "dft", "known_error": "In our tests on six simple semiconductors and halides, the electrons' coupling lay within 20% of the value that follows from measurements in five (listed by Devreese, arXiv:cond-mat/0004497) and was half of it in CuCl (whose measured phonon we took from memory), and holes, edges of d or f bands and compounds of Pb, Bi or Po weren't tested."}, "notes": ["Spin–orbit coupling is left out. Where an edge is made of the levels of Sb, other than s levels, it can change that carrier's mass severalfold, and the other values change with the mass.", "Masses are in electron masses, at the polar phonons' energy from each band edge, and α is the Fröhlich coupling. The model leaves out short-range forces, which can trap a carrier whatever its α.", "Here k is in the reciprocal vectors of the cell that is given.", "The remaining notes are on the crystal's structure and ground state.", "Without spin–orbit coupling, a narrow gap in r²SCAN+rVV10 of a compound of Sb, Te, Hg or Tl can be too wide as well as too narrow."], "caution": "Some of these results are doubtful; see the notes after them.", "values": {"electron_frohlich_coupling": null, "electron_polaron_binding_meV": null, "electron_polaron_mass_m_e": null, "hole_frohlich_coupling": 1.52, "hole_polaron_binding_meV": 35, "hole_polaron_mass_m_e": 1.1, "mean_longitudinal_polar_phonon_meV": 23}, "structure": {"cell": {"a": 12.45, "b": 12.689, "c": 5.087}, "sites": [["Ba", "4g", 0.0289, 0.1734, 0], ["Ba", "4g", 0.1812, 0.5157, 0], ["Ba", "4h", 0.2445, 0.7391, 0.5], ["Sb", "4h", 0.0121, 0.3879, 0.5], ["Sb", "4h", 0.1121, 0.9785, 0.5], ["O", "4g", 0.2299, 0.1942, 0]], "relaxed_in": "r²SCAN+rVV10", "starting_structure": "a measured one from the Crystallography Open Database"}, "ground_state": {"method": "r²SCAN+rVV10", "program": "dft", "energy_above_hull_meV_per_atom": 0, "magnetic_order": "none"}, "notes_on_the_results": {"notes": ["ε∞ is 7.89 and ε₀ is 16.1, and 1/ε∞ − 1/ε₀, as a mean over directions, is 0.0648. The longitudinal polar modes that screen most lie between 12 and 36 meV. One mean stands for them only roughly.", "Electrons, at a point near k = (0.31, 0.44, 0.01): the conductivity mass is 0.64, and α uses ⟨√m⟩² = 0.79, over 2 bands. Summed over the polar modes, α is 1.45, and with a mean phonon of 23 meV the length √(ħ/2mω) is 14.5 Å. The polaron is bound by 33.9 meV, and its mass is 0.91. With the band's anisotropy, the coupling adds to the polaron's mass, to first order, as α = 1.88 would in a round band. By direction and band, the masses run from about 0.28 to 20 or more, so one mass stands for them only roughly. The band is no ellipsoid, and by a rough estimate its warping could change the polaron's mass by a tenth to a fifth. None of these numbers for the electrons counts as a value, since in some directions their band turns back short of the energy at which its mass is fitted, so that the fitted masses jump from one direction to the next.", "Holes, at Γ: the conductivity mass is 0.72, and α uses ⟨√m⟩² = 0.89. Summed over the polar modes, α is 1.52, and with a mean phonon of 22 meV the length √(ħ/2mω) is 13.8 Å. The polaron is bound by 35.0 meV, and its mass is 1.1. With the band's anisotropy, the coupling adds to the polaron's mass, to first order, as α = 2.06 would in a round band. By direction and band, the masses run from about 0.31 to 3.7 or more, so one mass stands for them only roughly.", "Each band within 0.12 eV of an edge is calculated out to 0.4 Å⁻¹ from it, and interpolated smoothly between the calculated directions. The conductivity mass is from the carriers' mean squared speed in those bands, by Boltzmann's weights. Their kT is set to two fifths of the phonons' energy, so that a parabolic band's current would be carried at that energy.", "For the coupling and the range of masses, a band is taken as a parabola in each direction, which understates α and the polaron's mass where it flattens further out. Where it doesn't reach the phonons' energy, the parabola is fitted where it comes nearest to that, and is rough. In the coupling, a split-off band counts by its Boltzmann factor at 300 K, or is left out if it's over 0.04 eV away and flat in some direction. A polaron's mass is the conductivity mass times the factor that Feynman's whole solution gives for the ellipsoid that best fits its band.", "With so narrow a calculated gap, ε∞ and a light band's mass can be far off, and the polarons' values with them."]}, "run_times": {"this_property": ["r²SCAN+rVV10 finite-difference Γ-point phonons with their ground state (24 atoms, 72 k-points): 8.4 min on 16 vCPUs (AMD EPYC).", "r²SCAN DFPT permittivity and Born charges with their ground state (24 atoms, 72 k-points, further k-points of its own for the field's response): 3.9 min on 16 vCPUs (AMD EPYC).", "r²SCAN+rVV10 single point with band energies, 4 runs (24 atoms, 32 k-points): from 13 s (bands at 1 k-point) to 2.2 min (bands at 393 k-points) on 16 vCPUs (AMD EPYC), summing to 3.3 min.", "Together these used 4.2 vCPU-hours."]}}